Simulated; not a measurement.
{"formula": "V4CoRu5", "space_group": "P4/mmm", "property": "Bader charges", "method": {"name": "r²SCAN, with Bader's analysis of the density", "program": "our DFT code", "known_error": "In our tests on over 100 crystals, our DFT code's and VASP's mean charges of an element differed by 0.01 e in the median, and by about 0.3 e at most, in perchlorates, where our DFT code's match a calculation with all the electrons."}, "notes": ["Sites are numbered by element in the order of the structure's list, and are given only where an element's atoms differ by 0.05 e or more.", "A Bader charge is not an oxidation state: in a salt it's usually smaller, and in an alloy it also counts how the atoms share the space.", "Our own script averages the atoms' charges, and gives any maximum of the density on a bond between two like atoms of a non-metal or metalloid to those atoms.", "Electrons between the atoms, as in an electride, count as an atom's unless the density has a maximum there.", "The remaining notes are on the crystal's structure and ground state.", "r²SCAN puts the magnetic metals Cr, Fe and Co too low in energy beside many of their compounds, so one that has been made can seem unstable, most of all where that element is among its competing phases.", "r²SCAN can give a metal moments that are too large, or that the real one lacks, and can choose the wrong order."], "caution": "The crystal's structure or ground state is in some doubt; see the notes after the results.", "structure": {"cell": {"a": 2.992, "c": 14.852}, "sites": [["V", "2g", 0, 0, 0.1921], ["V", "2g", 0, 0, 0.3979], ["Co", "1a", 0, 0, 0], ["Ru", "1d", 0.5, 0.5, 0.5], ["Ru", "2h", 0.5, 0.5, 0.1022], ["Ru", "2h", 0.5, 0.5, 0.3005]], "relaxed_in": "r²SCAN", "starting_structure": "a calculated one from the Alexandria database"}, "values": {"mean_charges_e": {"V": 1.14, "Co": 0.2, "Ru": -0.95}, "charges_of_unlike_sites_e": {"Ru1": -1.1, "Ru2": -0.75, "Ru3": -1.07}, "mean_basin_volumes_Å3": {"V": 9.1, "Co": 11.0, "Ru": 17.1}}, "ground_state": {"method": "r²SCAN", "program": "our DFT code", "energy_above_hull_meV_per_atom": 30, "magnetic_order": "ferrimagnetic", "kind_of_order_is_decided_in_this_method": false}, "notes_on_the_results": {"notes": ["The remaining notes are on the crystal's structure and ground state.", "The magnetic order is undecided, since the lowest states are too close to rank with confidence.", "The ground state leaves out spin–orbit coupling, which is strong on Ru, and can change or remove the moments, and with them the order and any gap."]}, "run_times": {"this_property": ["Our DFT code, r²SCAN single point with Bader charges (10 atoms, 1,152 k-points, spin-polarised): 73 s on 16 vCPUs (Intel Xeon)."]}}